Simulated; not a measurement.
{"formula": "Si3N4", "crystal": "β-Si3N4", "space_group": "P6_3/m", "property": "how much a point defect lowers the lattice thermal conductivity", "of": {"defect": "Zn between the atoms", "charge": 2, "unpaired_electrons": 0, "masses_amu": {"Zn": 65.4}, "1e20_per_cm3_as_percent_of_the_atoms": 0.1}, "series": ["Defects between the atoms in β-Si3N4, at a charge of +2, as scatterers of heat", "Zn between the atoms in β-Si3N4, at each charge, as a scatterer of heat", "Zn between the atoms in different crystals, at a charge of +2, as a scatterer of heat"], "method": {"programs": "VASP 6.6.1 for the forces, phono3py 4.13 for three-phonon scattering and the Boltzmann equation, FourPhonon 1.3 for four-phonon scattering, and our own scripts for the sum over the three lowest branches, isotope scattering (by Tamura's formula), relaxations, force constants and T-matrix", "steps": ["The defect's spin and starting structure were taken from a separate search of ours in VASP, among several structures. By that search's energies in r²SCAN, set against HSE06's band edges, this is its stable charge for Fermi levels from 0 to 2.46 eV above the valence-band top, in a gap of 5.77 eV.", "It was relaxed in r²SCAN in supercells of 84 and 210 sites, and from r²SCAN's structure in HSE06 and in PBEsol in 84, each at that method's own lattice constants, in a uniform background charge. Its distances and stretching constants are given for the large supercell in r²SCAN, and for the small one in the other two.", "In each of those, force constants were calculated for the guest and its first neighbours, and for any far-moved or spin-bearing atoms and their neighbours, by moves of ±0.02 Å, with symmetry used for equivalent atoms. In r²SCAN's small supercell that was done for the nearest 19 atoms, out to about the second neighbours, and every method takes the outer ones' part from there. HSE06 and PBEsol take the change from the small supercell to the large one from r²SCAN. Further out, to about 9 Å, the change in the force constants comes from the defect's strain and the pure crystal's third-order constants.", "Each phonon's rate of scattering is the T-matrix's, which holds to all orders for one defect in an endless crystal (after Mingo and others, 2010). It's averaged over the defect's orientations, multiplied by the concentration, and added to the phonon's other rates. A rate that is given for a frequency is a weighted mean over the phonons within about 12% of it, each scaled to it as the fourth power (or within about 20% and as the square, for the pure crystal's). So near a sharp resonance it can be far from the rate at that very frequency. Mass and bonds interfere, so their separate parts don't add up to the whole. A resonance here is a frequency at which one scattering channel's phase shift rises through an odd multiple of π/2, where that channel scatters as strongly as it can. It may be sharp or very broad, and is counted only if the shift goes on by at least 0.1π before it falls back. The shifts are found with the crystal's spectrum smoothed over about 0.2% of its highest frequency, so a resonance that needs a sharper feature of that spectrum, such as a flat band's edge, isn't counted. In 200 tests on coarser grids of frequencies and wavevectors, 96% gave the same result within 3%. In the others the lowest resonance moved by up to 60%, or was found on only one grid.", "The pure crystal was relaxed in each method, at 0 K and with no thermal expansion. HSE06's was relaxed in r²SCAN with the hybrid's change in the forces and stress added, as found in a supercell of 84 atoms.", "Its harmonic force constants come from moving each atom by ±0.02 Å, in r²SCAN in a supercell of 210 atoms. HSE06's and PBEsol's are those, plus the method's own difference from r²SCAN in 84 atoms. Each supercell has one k-point, away from Γ, and a cutoff of 420 eV. The dipoles' long-range part has VASP's Born charges in PBEsol, and the electronic permittivity in r²SCAN from our DFT code. It's multiplied by 1.01 in HSE06 and 0.93 in PBEsol, as fitted to their distant force constants.", "Its third- and fourth-order constants were fitted to the forces in small, randomly shaken supercells, in r²SCAN and in PBEsol. HSE06 has no fit of its own. It takes r²SCAN's, with the third order multiplied by 1.01, the ratio of the two methods' cubic forces in one shaken supercell.", "The conductivity is the lattice's alone, with three-phonon, four-phonon and natural isotope scattering, and is a mean over directions unless one is named. Relaxation times were summed over a mesh of 1,701 wavevectors, except in the three lowest branches, which our own script summed over 6,000 distinct ones that crowd towards Γ. There the three- and four-phonon rates are interpolated, with the three-phonon ones near Γ calculated on meshes two and four times as fine. For longer waves than were calculated, both are taken to fall as the square of the frequency. What the full solution of the Boltzmann equation adds to the relaxation times' result was taken from a mesh of 275 wavevectors, and the tunnelling between branches was added."], "known_error": "This method missed our pass mark against measurements at 300 K. For 11 impurities that give few free carriers, r²SCAN's added thermal resistivity is typically off by a factor of 1.6, either way, where the mark was 1.5. The worst three are off by 2.5 to 3, and the conductivity itself typically by 22%. Of 21 pairs of their samples that differ clearly, 15 are in the right order. A twelfth impurity gave no result. No interstitial is in that check. It's much worse for dopants that give free carriers. For five in Si, 3C-SiC and GaN, the measured added resistivity is typically four times r²SCAN's, and can be far more, probably because the carriers' own scattering is left out. So these values aren't those of a crystal with that many free carriers. The change in the force constants is cut off beyond the nearest atoms, in every method alike. Against r²SCAN's own forces for a frozen sound wave, on ten dopants, that put the bonds' part of the scattering off by about 10% in the middle of the acoustic band, and by a typical factor of 1.5 (2.7 at worst) at the lowest frequencies tested, either way. Against published calculations of 12 defects, r²SCAN's added resistivity is within 40% for nine. For three shallow dopants it's about two to four times smaller than theirs, which we haven't explained."}, "results": {"r²SCAN": {"mean_conductivity_at_300_K_without_free_carriers_W_per_m_K": {"pure": 208, "1e17 per cm³": 208, "1e18 per cm³": 205, "1e19 per cm³": 189, "1e20 per cm³": 132, "1e21 per cm³": 51.5}, "defects_per_cm3_that_lower_it_by": {"a tenth": 1.1e+19, "half": 2.1e+20}, "with_1e20_defects_per_cm3": {"fall_at_300_K_percent": 37, "added_thermal_resistivity_at_300_K_m_K_per_kW": 2.8, "conductivity_at_300_K_with_part_of_the_scattering_W_per_m_K": {"the change of the bonds alone, as if the guest had no mass": 153}, "other_conductivities_W_per_m_K": {"across c, at 300 K": {"pure": 143, "with_defects": 93.1}, "along c, at 300 K": {"pure": 337, "with_defects": 209}, "at 200 K": {"pure": 395, "with_defects": 196}, "at 400 K": {"pure": 137, "with_defects": 97.8}, "at 600 K": {"pure": 80.8, "with_defects": 64.3}, "with boundaries that limit free paths to 20 nm, at 300 K": {"pure": 25.1, "with_defects": 21.9}, "with boundaries that limit free paths to 100 nm, at 300 K": {"pure": 66.8, "with_defects": 50.0}, "with boundaries that limit free paths to 1000 nm, at 300 K": {"pure": 143, "with_defects": 90.0}}, "below_which_half_of_the_heat_is_carried_by_relaxation_times_at_300_K": {"frequency_THz": {"pure": 5.0}, "free_path_nm": {"pure": 260}}, "mean_scattering_rates_of_phonons_at_300_K_per_ns": {"2 THz": {"by_the_defects": 0.88, "by_their_bonds_alone": 0.27, "in_the_pure_crystal": 5.8}, "3 THz": {"by_the_defects": 6.9, "by_their_bonds_alone": 3.1, "in_the_pure_crystal": 13}, "4 THz": {"by_the_defects": 110, "by_their_bonds_alone": 4.2, "in_the_pure_crystal": 17}, "6 THz": {"by_the_defects": 37, "by_their_bonds_alone": 32, "in_the_pure_crystal": 37}, "8 THz": {"by_the_defects": 45, "by_their_bonds_alone": 63, "in_the_pure_crystal": 52}, "12 THz": {"by_the_defects": 47, "by_their_bonds_alone": 66, "in_the_pure_crystal": 86}}}, "the_guest's_neighbours": [{"to": "3 N", "distance_Å": 2.2, "stretching_constant_eV_per_Å2": 1.0}], "principal_stiffnesses_against_moving_that_atom_alone_eV_per_Å2": {"Zn": [1.3, 7.4, 7.4]}}, "HSE06": {"mean_conductivity_at_300_K_without_free_carriers_W_per_m_K": {"pure": 207, "1e17 per cm³": 207, "1e18 per cm³": 204, "1e19 per cm³": 188, "1e20 per cm³": 130, "1e21 per cm³": 50.6}, "defects_per_cm3_that_lower_it_by": {"a tenth": 1.1e+19, "half": 2e+20}, "with_1e20_defects_per_cm3": {"fall_at_300_K_percent": 37, "added_thermal_resistivity_at_300_K_m_K_per_kW": 2.9, "conductivity_at_300_K_with_part_of_the_scattering_W_per_m_K": {"the change of the bonds alone, as if the guest had no mass": 150}, "other_conductivities_W_per_m_K": {"across c, at 300 K": {"pure": 143, "with_defects": 92.2}, "along c, at 300 K": {"pure": 336, "with_defects": 205}, "at 200 K": {"pure": 391, "with_defects": 192}, "at 400 K": {"pure": 137, "with_defects": 96.9}, "at 600 K": {"pure": 81.0, "with_defects": 64.1}, "with boundaries that limit free paths to 20 nm, at 300 K": {"pure": 25.3, "with_defects": 21.9}, "with boundaries that limit free paths to 100 nm, at 300 K": {"pure": 67.2, "with_defects": 49.5}, "with boundaries that limit free paths to 1000 nm, at 300 K": {"pure": 143, "with_defects": 88.5}}, "below_which_half_of_the_heat_is_carried_by_relaxation_times_at_300_K": {"frequency_THz": {"pure": 5.0}, "free_path_nm": {"pure": 260}}, "mean_scattering_rates_of_phonons_at_300_K_per_ns": {"2 THz": {"by_the_defects": 0.87, "by_their_bonds_alone": 0.28, "in_the_pure_crystal": 6.0}, "3 THz": {"by_the_defects": 6.8, "by_their_bonds_alone": 3.1, "in_the_pure_crystal": 13}, "4 THz": {"by_the_defects": 90, "by_their_bonds_alone": 4.4, "in_the_pure_crystal": 17}, "6 THz": {"by_the_defects": 44, "by_their_bonds_alone": 45, "in_the_pure_crystal": 37}, "8 THz": {"by_the_defects": 48, "by_their_bonds_alone": 62, "in_the_pure_crystal": 53}, "12 THz": {"by_the_defects": 51, "by_their_bonds_alone": 69, "in_the_pure_crystal": 86}}}, "the_guest's_neighbours": [{"to": "3 N", "distance_Å": 2.19, "stretching_constant_eV_per_Å2": 1.1}], "principal_stiffnesses_against_moving_that_atom_alone_eV_per_Å2": {"Zn": [1.4, 7.7, 7.7]}}, "PBEsol": {"mean_conductivity_at_300_K_without_free_carriers_W_per_m_K": {"pure": 165, "1e17 per cm³": 164, "1e18 per cm³": 163, "1e19 per cm³": 151, "1e20 per cm³": 106, "1e21 per cm³": 41.6}, "defects_per_cm3_that_lower_it_by": {"a tenth": 1.3e+19, "half": 2.2e+20}, "with_1e20_defects_per_cm3": {"fall_at_300_K_percent": 36, "added_thermal_resistivity_at_300_K_m_K_per_kW": 3.4, "conductivity_at_300_K_with_part_of_the_scattering_W_per_m_K": {"the change of the bonds alone, as if the guest had no mass": 123}, "other_conductivities_W_per_m_K": {"across c, at 300 K": {"pure": 113, "with_defects": 75.1}, "along c, at 300 K": {"pure": 267, "with_defects": 168}, "at 200 K": {"pure": 306, "with_defects": 156}, "at 400 K": {"pure": 110, "with_defects": 79.3}, "at 600 K": {"pure": 65.5, "with_defects": 52.5}, "with boundaries that limit free paths to 20 nm, at 300 K": {"pure": 23.3, "with_defects": 20.1}, "with boundaries that limit free paths to 100 nm, at 300 K": {"pure": 59.0, "with_defects": 43.9}, "with boundaries that limit free paths to 1000 nm, at 300 K": {"pure": 118, "with_defects": 75.5}}, "below_which_half_of_the_heat_is_carried_by_relaxation_times_at_300_K": {"frequency_THz": {"pure": 4.9}, "free_path_nm": {"pure": 210}}, "mean_scattering_rates_of_phonons_at_300_K_per_ns": {"2 THz": {"by_the_defects": 1.1, "by_their_bonds_alone": 0.42, "in_the_pure_crystal": 7.8}, "3 THz": {"by_the_defects": 7.9, "by_their_bonds_alone": 3.5, "in_the_pure_crystal": 17}, "4 THz": {"by_the_defects": 150, "by_their_bonds_alone": 4.5, "in_the_pure_crystal": 21}, "6 THz": {"by_the_defects": 39, "by_their_bonds_alone": 36, "in_the_pure_crystal": 45}, "8 THz": {"by_the_defects": 51, "by_their_bonds_alone": 71, "in_the_pure_crystal": 66}, "12 THz": {"by_the_defects": 57, "by_their_bonds_alone": 70, "in_the_pure_crystal": 110}}}, "lowest_resonance": {"frequency_THz": 1.3}, "the_guest's_neighbours": [{"to": "3 N", "distance_Å": 2.19, "stretching_constant_eV_per_Å2": 1.0}], "principal_stiffnesses_against_moving_that_atom_alone_eV_per_Å2": {"Zn": [1.3, 7.0, 7.0]}}}, "structure": {"host": {"cell_in_Å": {"r²SCAN": {"a": 7.605, "c": 2.906}, "HSE06": {"a": 7.598, "c": 2.902}, "PBEsol": {"a": 7.626, "c": 2.911}}, "sites_in_r²SCAN": [["Si", "6h", 0.1754, 0.406, 0.25], ["N", "2c", 0.3333, 0.6667, 0.25], ["N", "6h", 0.3303, 0.299, 0.25]], "starting_structure": "a measured one from the Crystallography Open Database"}, "the_guest's_place_in_r²SCAN_as_fractions_of_the_cell": [0.0, 0.0, 0.746], "nearby_atoms_in_r²SCAN_in_Å_from_the_guest_with_x_along_a_and_y_in_the_plane_of_a_and_b": [["Zn", 0.0, 0.0, 0.0], ["N", -0.93, 1.99, 0.01], ["N", 2.19, -0.19, 0.01], ["N", -1.26, -1.8, 0.01], ["Si", 2.25, 1.6, 0.01], ["Si", -2.51, 1.15, 0.01], ["Si", 0.26, -2.75, 0.01], ["N", 1.37, 1.96, -1.44], ["N", -2.38, 0.21, -1.44], ["N", 1.01, -2.17, -1.44], ["N", 1.37, 1.96, 1.47], ["N", -2.38, 0.21, 1.47], ["N", 1.01, -2.17, 1.47], ["Si", -0.2, 2.69, -1.47], ["Si", 2.43, -1.17, -1.47], ["Si", -2.22, -1.52, -1.47], ["Si", -0.2, 2.68, 1.5], ["Si", 2.43, -1.17, 1.5], ["Si", -2.22, -1.52, 1.5]]}, "notes": {"on all the methods": ["These values are for this defect alone, spread at random, with no clusters or precipitates. The higher concentrations may be far more than the crystal can dissolve.", "A charged defect comes with free carriers or with other defects that balance its charge, and their own scattering is left out, as is any heat that carriers conduct. For a shallow dopant, the free carriers can scatter more than the dopant does.", "The charge's pull on the ions is included only within the supercell. In 16 tests in r²SCAN, carrying it on to 11 Å by Coulomb's law typically raised the added resistivity by about 10% (from −4 to +21%), so it's probably a little low here, unless other charges screen that pull. The rates at the lowest frequencies typically rose by half, and at most nearly threefold, while some others fell. In 56 more tests it moved the lowest resonance by over 10% in about a tenth, and at most by a factor of two.", "Spin–orbit coupling is left out.", "In r²SCAN, the added resistivity at 1e20 per cm³ changes by 0.87% without the finest mesh of wavevectors, by relaxation times, and by 11% if the second neighbours' own force constants come from the strain alone.", "Our conductivity of pure β-Si3N4 is about twice the measured one in r²SCAN and HSE06, and 1.5 times in PBEsol. Li and others (1999) found 69 W/(m K) across c and 180 along it, in single grains of a ceramic, and Tatsumi, Togo and Tanaka (arXiv:1612.08480), who quote that, calculated nearly the same. We haven't explained the gap, though fresh force constants in PBEsol gave our own value again within 5%. So our conductivities, and the shares by which defects lower them, may be much too high.", "The pure crystal's own force constants and scattering rates were calculated once beforehand, in 600 core-hours, which the runs below leave out.", "VASP prints its BRMIX warning once in a charged cell's first, rough run, since that starts from neutral atoms' density. That one is harmless."], "on r²SCAN": ["The guest is held so loosely that it would move by 0.26 Å (root mean square) along its softest direction at 300 K, against 0.07 Å in the pure crystal. Harmonic force constants describe that poorly, so these values are rough."], "on HSE06": ["The guest is held so loosely that it would move by 0.27 Å (root mean square) along its softest direction at 300 K, against 0.07 Å in the pure crystal. Harmonic force constants describe that poorly, so these values are rough."], "on PBEsol": ["The guest is held so loosely that it would move by 0.24 Å (root mean square) along its softest direction at 300 K, against 0.07 Å in the pure crystal. Harmonic force constants describe that poorly, so these values are rough."]}, "run_times": ["r²SCAN relaxation in VASP (85 atoms): 1,034 s on 16 vCPUs (AMD EPYC).", "r²SCAN force constants in VASP (85 atoms): 3,138 s on 16 vCPUs (AMD EPYC).", "the change in the force constants, and the supercell's stability, 4 runs: 1 to 4 s each on 4 vCPUs (AMD EPYC, Intel Xeon).", "r²SCAN relaxation in VASP, 3 runs (211 atoms): 1,023 to 2,514 s each on 32 vCPUs (AMD EPYC, Intel Xeon).", "r²SCAN force constants in VASP, 2 runs (211 atoms): 1,142 to 2,045 s each on 32 vCPUs (AMD EPYC, Intel Xeon).", "the T-matrix, and the Boltzmann equation in phono3py, 3 runs: 145 to 194 s each on 16 vCPUs (AMD EPYC, Intel Xeon).", "the scattering's phase shifts, for any resonances, 3 runs: 58 to 90 s each on 16 vCPUs (AMD EPYC).", "HSE06 relaxation in VASP (85 atoms): 1,350 s on 16 vCPUs (Intel Xeon).", "HSE06 force constants in VASP (85 atoms): 2,194 s on 16 vCPUs (Intel Xeon).", "PBEsol relaxation in VASP (85 atoms): 147 s on 16 vCPUs (Intel Xeon).", "PBEsol force constants in VASP (85 atoms): 425 s on 16 vCPUs (AMD EPYC)."]}